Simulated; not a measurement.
{"title": "A matched pair for the selective deposition of HfO₂: HfCl₄, with SiMe₃(NMe₂) as the inhibitor, on NiSi(010) and on SiO₂", "precursor": "HfCl₄ [hafnium tetrachloride]", "inhibitor": "SiMe₃(NMe₂) [(dimethylamino)trimethylsilane]", "co-reactant": "H₂O [water]", "series": ["Selective deposition: HfCl₄ [hafnium tetrachloride], after SiMe₃(NMe₂) [(dimethylamino)trimethylsilane], on two surfaces. The first is each member in turn, and the second is amorphous SiO₂ with 4.1 OH per nm²"], "method": "Plane-wave PAW DFT, on periodic slabs. Learned potentials quenched any glass and proposed the poses and paths, and r²SCAN+rVV10 refined the lowest, so it gives the structures, bond lengths and charges. The other functionals' energies are single points on those structures, with hybrids only where the slab has a gap. A lower pose or path may exist, and only a few sorts of first reaction were searched. On a layer those were up to three sorts at what is left of the surface, and one attack on the inhibitor.", "known_errors": "Such calculations failed our test of whether they predict a measured selectivity. A kinetic rule, which we fixed beforehand, turned their energies into a call of growth on one surface, on the other, or with no selectivity. It was right for 22 of 50 published cases (44%), where always saying “no selectivity” is right for 25. Of the 25 selective cases it got 6 and had 3 backwards, and it called 9 of the other 25 selective. Where all the functionals agreed it was right for 19 of 38. On 24 further cases it got 11, as does that same guess. This tests the slabs, the energies and that rule together, and says nothing of any one energy's accuracy. The simpler comparisons of rates that are given here weren't tested themselves, and neither they nor the methods' agreement should be read as a forecast of whether or where a film grows. Each surface is one small, ideal patch, which is taken to stay as it is. A rate is that of the most reactive site that was found, however scarce, so a face with few such sites can seem as reactive as one with many. Steps, grain boundaries, dirt, later reactions, the precursor's decomposition in the gas and the growth of nuclei are left out, so a ratio of first steps' rates isn't a film's selectivity. This method's transition states missed our check against measurements: r²SCAN+rVV10 put 18 of 19, mostly of small molecules on silicon and metals, lower against the gas than experiments do, and was off by 0.38 eV on average (76% of their mean size, or 3.7 decades in a rate at 250 °C), and rev-vdW-DF2 by 0.30 eV (59%). A second check judged r²SCAN+rVV10's mean errors by pass marks that we fixed beforehand. Its measurements are mostly of small molecules, and its desorptions mostly of weakly bound ones, near 200 K. The 55 free-energy barriers to desorption from metals were 22% off, mostly too high, which passes, but is no better than guessing one value for all (rev-vdW-DF2 was 30% off, mostly too low, and misses). Without Au and Ag r²SCAN+rVV10's error is 32%, which would miss. The 31 on bare oxides and graphite were 18% off, which passes (rev-vdW-DF2 was 29% off, and misses). The 20 prefactors of desorption were 1.5 decades off, mostly too high, which only just passes, but is no better than guessing one value for all. The 16 free-energy barriers to a first reaction on metals were 26% off, mostly too low, which misses (rev-vdW-DF2 was 26% off, mostly too low, and misses). The 14 free-energy barriers to a layer's decomposition on metals were 51% off, mostly too high, which misses, and is no better than guessing one value for all (rev-vdW-DF2 was 50% off, and misses). The worst was four times too high, in a perfect layer that left its fragments no free site, and 3 more layers gave no value. The 10 chances that a precursor reacts at a collision were 4.2 decades off, too high in 8, which misses, and is no better than guessing one value for all (rev-vdW-DF2 was 4.0 decades off, too high in 8, and misses). About half of those references are our estimates from the dose that saturates a face, whereas the calculation is for its best site. The 12 chances that H₂ or CH₄ reacts at a collision with a metal were 1.6 decades off, too high in 12, which passes (rev-vdW-DF2 was 1.0 decades off, too high in 10, and passes). The 43 full layers' densities were 27% off, which misses. On metals the outcome was right for 42 of 43 molecules that react on heating, and 18 of 27 that leave whole, which misses. Another 5 of its slowest cases hadn't ended. No rate was checked for a precursor of Mo, Ru or Hf, on a native oxide, or for any precursor on a layer. The NiSi(010) slab isn't in its lowest form. The values here count from the slab as it was prepared, unless they say otherwise. We didn't test whether a state has taken a lower form. The SiO₂ slab isn't in its lowest form. The values here count from the slab as it was prepared, unless they say otherwise.", "definitions": "Energies are electronic ones, in eV, with no zero-point term. A binding energy, a top and a reaction energy count from the surface and the molecule apart, and are negative where they lie lower. A reaction's top is its highest saddle, or what stands in for one, and its products may lie higher still. Its barrier is that top above the whole molecule's bound state, as it's given. No barrier was searched between that state and the gas or a path's start, so the desorption barrier is taken as the binding's size. A reaction's values are those of the site where its path was followed, and its product may lie lower at another. A table of the fastest reaction's rates takes each method's own fastest at each temperature. But on a layer each reaction's way in from the gas was followed too, and gives the top where it's the harder step. A layer's loss counts from the intact layer, with any co-reactant apart. It's that of one of the better-held molecules, so a weaker one may go sooner, and the last ones later. A method that has no value for it is given r²SCAN+rVV10's in the fates. Those and the uptakes are a freshly dosed layer's, before any co-reactant. A star marks what is bound to the surface, and ·H a molecule or ligand that has taken up a hydrogen.", "rates": {"about": "Rates are by transition-state theory, from each named method's energies on r²SCAN+rVV10's structures, with a value for each temperature. The spread is the range of the methods' logarithms. rev-vdW-DF2 and optB88-vdW are close kin, so their agreement shows little. Gases are ideal, with their translation, rigid rotation, symmetry number and spin. Calculated vibrations are r²SCAN+rVV10's harmonic ones, of the whole molecule and of the surface's light atoms that it engages. A small imaginary one counts as real, and any under 50 cm⁻¹ is raised to that. Vibrations from the clean face are r²SCAN+rVV10's harmonic ones for the same sort of state without the inhibitor, so they leave out any entropy that crowding takes. Estimated vibrations come from a rule of ours, which turns a gas's rigid motions into soft vibrations and is fitted to calculated ones, so their prefactors are only typical ones. On 919 calculated states, most of them outside that fit, it misses the free energy's thermal part by 12% on average (about 13-fold in a rate at 280 °C), and by far more with bulky ligands, so it's shifted to match a like calculated state where there is one. Every site is taken to cover 0.2 nm², to match the calculated one, to ignore its neighbours and to trap each molecule that strikes it while it's empty. Desorption follows from that by detailed balance. “At once” marks a constant over kT/h, about 10¹³ s⁻¹, where this theory fails and no spread is given. A reaction's rate is how fast an unreacted site is converted for good, if that were its only reaction. A product can fall back until its by-product leaves, or until a further step uses it up, which is assumed to take a second. Only the time that a site spends unreacted is counted, so a rate can exceed that step's. A layer's group that leaves as a molecule counts as lost only once it's in the gas. An H atom that splits off an arriving molecule on a metal is assumed not to return. The rate includes the wait for a molecule, so it can't exceed the collisions, and methods that all reach that limit may still differ on the barrier. Tunnelling, other conformers and a weakly bound molecule's free gliding are left out, so the spread isn't the whole error. These are single steps on an ideal face, and not rates of growth.", "celsius": [150, 250, 350], "pressures_Pa": {"precursor": 10, "inhibitor": 100, "co-reactant": 100}}, "surfaces": {"NiSi(010)": {"is": "bare NiSi(010), in the setting Pnma, whose b is the shortest axis", "note": "This five-layer slab takes a (1×2) distortion of up to 0.5 Å, which is calculated and not a measured one, and an adsorbate can change it.", "work_function_eV": {"r²SCAN+rVV10": 4.78}}, "SiO₂": {"is": "amorphous SiO₂ with 4.1 OH per nm²", "note": "This is one patch of 1.5 nm² of one glass, whose sites differ from each other and from other patches'. It has strained small rings, and hollows about 5 Å deep.", "slab's_band_edges_from_the_vacuum_eV": {"r²SCAN+rVV10": {"highest_filled": -8.15, "lowest_empty": -1.93}, "HSE06-D3(BJ)": {"highest_filled": -9.09, "lowest_empty": -1.75}}}}, "precursor_on_the_clean_surfaces": {"NiSi(010)": {"cell": "1.13 nm², 80 atoms before the gas, 3×3 k-points and 510 eV", "doubts": ["Some of these results are doubtful; see the notes after them."], "whole_molecule": {"held_by": "1 bond between its Cl and the face's Si, 1 bond between its Hf and the face's Si and 3 bonds between its Cl and the face's Ni", "shortest_distances_Å": {"its Cl to the face's Si": 2.19, "its Hf to the face's Si": 2.78, "its Cl to the face's Ni": 2.28}, "its_most_stretched_bond": "Hf–Cl, by 15%", "bader_charge_of_the_bound_molecule_e": -0.44, "binding_energy_eV": {"r²SCAN+rVV10": -2.23, "rev-vdW-DF2": -1.68, "optB88-vdW": -1.62, "spread": "0.61 eV (27%)"}, "vibrations": "calculated", "desorption": {"log10_prefactor_per_second_at_250_C": 18.1, "log10_rate_constant_per_second": {"r²SCAN+rVV10": [-7.1, -2.3, 1.0], "rev-vdW-DF2": [-0.7, 2.9, 5.4], "optB88-vdW": [0.1, 3.5, 5.9], "spread": [7.2, 5.8, 4.9]}}}, "fastest_reaction_by_r²SCAN+rVV10_at_250_C": {"equation": "HfCl₄ → HfCl₃* + Cl*, with further changes of bonds", "doubts": ["Some of these results are doubtful; see the notes after them."], "sort": "scission of its Hf–Cl bond", "lengths_at_its_top_Å": {"Hf–Cl, parting": 3.56}, "bader_charge_of_the_gas's_atoms_at_its_end_e": -0.5, "barrier_eV": {"r²SCAN+rVV10": 0.49, "rev-vdW-DF2": 0.38, "optB88-vdW": 0.36, "spread": "0.13 eV (27%)"}, "top_eV": {"r²SCAN+rVV10": -1.74, "rev-vdW-DF2": -1.31, "optB88-vdW": -1.26, "spread": "0.48 eV (28%)"}, "reaction_energy_eV": {"r²SCAN+rVV10": -1.74, "rev-vdW-DF2": -1.31}, "vibrations": "calculated", "log10_prefactor_per_second_at_250_C": 13.2, "notes_on_the_results": {"doubts": ["By r²SCAN+rVV10 at 250 °C its product mostly falls back, so its rate rests on the assumed further step, and would be higher if that is quicker, as when its parts move apart on the metal or one of them desorbs.", "Its product is only a shoulder just past the saddle, and no settled form of it was found.", "Bonds other than its own changed too, and the energies include that."]}}, "log10_rate_of_the_fastest_reaction_per_site_per_second": {"r²SCAN+rVV10": [-4.7, -3.6, -2.9], "rev-vdW-DF2": [-3.4, -2.6, -3.3], "optB88-vdW": [-3.1, -2.4, -3.6], "spread": [1.6, 1.2, 0.7]}, "notes_on_the_results": {"doubts": ["The face has rearranged under the bound molecule, in that 2 of its Ni–Si and 1 of its Si–Si bonds parted. The binding includes that, and no barrier to it was searched for."]}}, "SiO₂": {"cell": "1.45 nm², 101 atoms before the gas, 1×1 k-points and 540 eV", "whole_molecule": {"held_by": "2 bonds between its Hf and the face's O and 2 hydrogen bonds between its Cl and the face's H", "shortest_distances_Å": {"its Hf to the face's O": 2.32, "its Cl to the face's H": 2.36}, "its_most_stretched_bond": "Hf–Cl, by 6%", "bader_charge_of_the_bound_molecule_e": -0.04, "binding_energy_eV": {"r²SCAN+rVV10": -1.32, "rev-vdW-DF2": -1.03, "optB88-vdW": -1.28, "HSE06-D3(BJ)": -1.36, "ωB97M-V": -1.44, "spread": "0.41 eV (31%)"}, "vibrations": "calculated", "desorption": {"log10_prefactor_per_second_at_250_C": 17.4, "log10_rate_constant_per_second": {"r²SCAN+rVV10": [3.0, 5.7, 7.6], "rev-vdW-DF2": [6.4, 8.5, 9.9], "optB88-vdW": [3.5, 6.2, 8.0], "HSE06-D3(BJ)": [2.5, 5.4, 7.3], "ωB97M-V": [1.6, 4.6, 6.7], "spread": [4.8, 3.9, 3.2]}}}, "fastest_reaction_by_r²SCAN+rVV10_at_250_C": {"equation": "O–H* + HfCl₄ → O–HfCl₃* + HCl", "sort": "exchange of its Cl with the face's O–H", "lengths_at_its_top_Å": {"O–H, parting": 1.39, "H–Cl, forming": 1.43, "Hf–O, forming": 2.1}, "barrier_eV": {"r²SCAN+rVV10": 0.59, "rev-vdW-DF2": 0.57, "optB88-vdW": 0.59, "HSE06-D3(BJ)": 0.63, "ωB97M-V": 0.72, "spread": "0.15 eV (25%)"}, "top_eV": {"r²SCAN+rVV10": -0.73, "rev-vdW-DF2": -0.47, "optB88-vdW": -0.69, "HSE06-D3(BJ)": -0.73, "ωB97M-V": -0.72, "spread": "0.26 eV (36%)"}, "reaction_energy_with_the_by_product_in_the_gas_eV": {"r²SCAN+rVV10": -0.56, "rev-vdW-DF2": -0.43, "optB88-vdW": -0.59, "HSE06-D3(BJ)": -0.66, "ωB97M-V": -0.67, "spread": "0.24 eV (43%)"}, "desorption_barrier_of_the_by_product_eV": {"r²SCAN+rVV10": 0.5, "rev-vdW-DF2": 0.4, "optB88-vdW": 0.49, "HSE06-D3(BJ)": 0.43, "ωB97M-V": 0.49, "spread": "0.10 eV (20%)"}, "vibrations": "calculated", "log10_prefactor_per_second_at_250_C": 12.5}, "log10_rate_of_the_fastest_reaction_per_site_per_second": {"r²SCAN+rVV10": [4.2, 4.1, 4.0], "rev-vdW-DF2": [4.1, 3.7, 3.1], "optB88-vdW": [4.2, 4.1, 4.0], "HSE06-D3(BJ)": [4.2, 4.1, 4.0], "ωB97M-V": [4.1, 4.1, 4.0], "spread": [0.1, 0.4, 0.9]}}}, "inhibitor_on_the_clean_surfaces": {"NiSi(010)": {"cell": "1.13 nm², 80 atoms before the gas, 3×3 k-points and 510 eV", "whole_molecule": {"held_by": "1 bond between its N and the face's Si", "shortest_distances_Å": {"its N to the face's Si": 2.02}, "its_most_stretched_bond": "Si–N, by 7%", "bader_charge_of_the_bound_molecule_e": -0.09, "binding_energy_eV": {"r²SCAN+rVV10": -1.54, "rev-vdW-DF2": -1.28, "optB88-vdW": -1.33, "spread": "0.26 eV (17%)"}, "vibrations": "calculated", "desorption": {"log10_prefactor_per_second_at_250_C": 19.2, "log10_rate_constant_per_second": {"r²SCAN+rVV10": [1.9, 5.2, 7.4], "rev-vdW-DF2": [5.0, 7.7], "optB88-vdW": [4.4, 7.2, 9.1]}}}, "fastest_reaction_by_r²SCAN+rVV10_at_250_C": {"equation": "SiMe₃(NMe₂) → C₅H₁₄NSi* + H*, by C–H scission", "doubts": ["Some of these results are doubtful; see the notes after them."], "sort": "scission of one of its C–H bonds", "lengths_at_its_top_Å": {"C–H, parting": 1.59}, "bader_charge_of_the_gas's_atoms_at_its_end_e": -1.46, "barrier_eV": {"r²SCAN+rVV10": 1.02, "rev-vdW-DF2": 1.06, "optB88-vdW": 1.17, "spread": "0.15 eV (15%)"}, "top_eV": {"r²SCAN+rVV10": -0.52, "rev-vdW-DF2": -0.23, "optB88-vdW": -0.16, "spread": "0.36 eV (69%)"}, "reaction_energy_eV": {"r²SCAN+rVV10": -2.61, "rev-vdW-DF2": -2.12, "optB88-vdW": -2.16, "spread": "0.49 eV (19%)"}, "vibrations": "calculated", "log10_prefactor_per_second_at_250_C": 12.3, "notes_on_the_results": {"doubts": ["Its reaction energy is that of a lower form of the product, to which no way was calculated."]}}, "log10_rate_of_the_fastest_reaction_per_site_per_second": {"r²SCAN+rVV10": [1.5, 3.3, 2.8], "rev-vdW-DF2": [1.0, 0.9, 0.5], "optB88-vdW": [-0.3, 0.2, -0.1], "spread": [1.8, 3.1, 2.9]}, "other_reactions": [{"equation": "SiMe₃(NMe₂) → SiMe₃* + NMe₂*", "r²SCAN+rVV10": {"top_eV": -0.56, "reaction_energy_eV": -1.54}, "notes_on_the_results": {"doubts": ["At 250 °C its product mostly falls back."]}}]}, "SiO₂": {"cell": "1.45 nm², 101 atoms before the gas, 1×1 k-points and 540 eV", "whole_molecule": {"held_by": "1 hydrogen bond between its N and the face's H", "shortest_distances_Å": {"its N to the face's H": 1.61}, "its_most_stretched_bond": "Si–N, by 3%", "bader_charge_of_the_bound_molecule_e": 0.12, "binding_energy_eV": {"r²SCAN+rVV10": -1.08, "rev-vdW-DF2": -1.06, "optB88-vdW": -1.3, "HSE06-D3(BJ)": -1.18, "ωB97M-V": -1.06, "spread": "0.24 eV (22%)"}, "vibrations": "calculated", "desorption": {"log10_prefactor_per_second_at_250_C": 18.4, "log10_rate_constant_per_second": {"r²SCAN+rVV10": [6.5, 8.8, 10.3], "rev-vdW-DF2": [9.0, 10.5], "optB88-vdW": [4.0, 6.7, 8.6], "HSE06-D3(BJ)": [5.4, 9.6], "ωB97M-V": [6.9, 9.1, 10.6]}}}, "fastest_reaction_by_r²SCAN+rVV10_at_250_C": {"equation": "O–H* + SiMe₃(NMe₂) → O–SiMe₃* + HNMe₂", "doubts": ["Some of these results are doubtful; see the notes after them."], "sort": "exchange of its NMe₂ with the face's O–H", "lengths_at_its_top_Å": {"O–H, parting": 2.16, "H–N, forming": 1.02, "Si–O, forming": 1.93}, "barrier_eV": {"r²SCAN+rVV10": 0.45, "rev-vdW-DF2": 0.48, "optB88-vdW": 0.43, "HSE06-D3(BJ)": 0.54, "ωB97M-V": 0.38, "spread": "0.16 eV (36%)"}, "top_eV": {"r²SCAN+rVV10": -0.64, "rev-vdW-DF2": -0.59, "optB88-vdW": -0.87, "HSE06-D3(BJ)": -0.64, "ωB97M-V": -0.68, "spread": "0.28 eV (44%)"}, "reaction_energy_with_the_by_product_in_the_gas_eV": {"r²SCAN+rVV10": -0.99, "rev-vdW-DF2": -0.92, "optB88-vdW": -1.02, "HSE06-D3(BJ)": -1.01, "ωB97M-V": -1.0, "spread": "0.10 eV (10%)"}, "desorption_barrier_of_the_by_product_eV": {"r²SCAN+rVV10": 0.51, "rev-vdW-DF2": 0.47, "optB88-vdW": 0.66, "HSE06-D3(BJ)": 0.54, "ωB97M-V": 0.54, "spread": "0.19 eV (37%)"}, "vibrations": "calculated", "log10_prefactor_per_second_at_250_C": 12.1, "notes_on_the_results": {"doubts": ["An approximate top stands in for its transition state, so its rate is rough.", "Its top is a saddle that a separate search of ours found, and wasn't converged again here."]}}, "log10_rate_of_the_fastest_reaction_per_site_per_second": {"r²SCAN+rVV10": [4.4, 3.3, 2.6], "rev-vdW-DF2": [3.8, 2.8, 2.2], "optB88-vdW": [5.2, 5.1, 4.4], "HSE06-D3(BJ)": [4.1, 3.3, 2.6], "ωB97M-V": [4.8, 3.7, 2.9], "spread": [1.4, 2.3, 2.2]}}}, "inhibitor_layers": {"NiSi(010)": {"form": "a layer of SiC₅H₁₄N from SiMe₃(NMe₂), held by C–Si and N–Si bonds (SiMe₃(NMe₂) → SiC₅H₁₄N* + ½ H₂)", "doubts": ["Some of these results are doubtful; see the notes after them."], "molecules_in_the_cell": 1, "molecules_per_nm2": 0.9, "height_Å": 5.2, "bonds_to_the_face": {"C–Si": {"for_each_molecule": 1.0, "mean_Å": 1.9}, "N–Si": {"for_each_molecule": 1.0, "mean_Å": 2.02}}, "share_of_the_face_hidden_from_above": 0.38, "widest_opening_from_above_Å": 7.2, "energy_of_adding_the_first_eV": {"r²SCAN+rVV10": -1.83, "rev-vdW-DF2": -1.48, "optB88-vdW": -1.51, "spread": "0.35 eV (19%)"}, "loss_by_heat": {"equation": "C₅H₁₄NSi* → CH₂* + C₄H₁₂NSi*", "doubts": ["Only the scission of one of each molecule's Si–C bonds was searched. Its other bonds may part far sooner.", "Some of these results are doubtful; see the notes after them."], "top_eV": {"r²SCAN+rVV10": 2.07, "rev-vdW-DF2": 1.86, "optB88-vdW": 1.87, "spread": "0.21 eV (10%)"}, "reaction_energy_eV": {"r²SCAN+rVV10": 1.13, "rev-vdW-DF2": 0.98, "optB88-vdW": 0.98, "spread": "0.15 eV (13%)"}, "vibrations": "calculated and estimated", "log10_rate_of_crossing_its_top_per_molecule_per_second": {"r²SCAN+rVV10": [-11.0, -6.3, -3.2], "rev-vdW-DF2": [-8.5, -4.3, -1.5], "optB88-vdW": [-8.5, -4.3, -1.5], "spread": [2.5, 2.0, 1.7]}, "notes_on_the_results": {"doubts": ["By r²SCAN+rVV10 at 250 °C its product mostly falls back, so its rate of crossing is an upper limit on its decomposing by this path.", "In C₅H₁₄NSi* → CH₂* + C₄H₁₂NSi* nothing was followed to the gas. Its products lie where the path ended, which may be far above their lowest places. So the molecule may decompose nearly as fast as it crosses that top."]}}, "notes_on_the_results": {"doubts": ["The layer that we call full hides 38% of the face, not counting the face's own groups, and has an opening 7.2 Å wide. Molecules in another form might fill that."]}}, "SiO₂": {"form": "a layer of SiC₃H₉ from SiMe₃(NMe₂), held by Si–O bonds, in place of some of the face's H (SiMe₃(NMe₂) + H* → SiC₃H₉* + C₂H₇N)", "molecules_in_the_cell": 4, "molecules_per_nm2": 2.8, "height_Å": 3.1, "bonds_to_the_face": {"Si–O": {"for_each_molecule": 1.0, "mean_Å": 1.67}}, "share_of_the_face_hidden_from_above": 0.79, "widest_opening_from_above_Å": 3.2, "widest_opening_with_one_missing_Å": 5.1, "face's_protons_left_in_the_cell": {"O–H": 2}, "energy_of_adding_the_first_eV": {"r²SCAN+rVV10": -1.06, "rev-vdW-DF2": -0.97, "optB88-vdW": -1.11, "HSE06-D3(BJ)": -1.12, "ωB97M-V": -1.06, "spread": "0.15 eV (14%)"}, "loss_by_heat": {"equation": "C₃H₉OSi* + H* → C₃H₁₀OSi", "doubts": ["Some of these results are doubtful; see the notes after them."], "top_eV": {"r²SCAN+rVV10": 1.49, "rev-vdW-DF2": 1.39, "optB88-vdW": 1.46, "HSE06-D3(BJ)": 1.59, "ωB97M-V": 1.52, "spread": "0.20 eV (13%)"}, "reaction_energy_with_the_by_product_in_the_gas_eV": {"r²SCAN+rVV10": 2.16, "rev-vdW-DF2": 1.95, "optB88-vdW": 2.21, "HSE06-D3(BJ)": 2.31, "ωB97M-V": 2.17, "spread": "0.36 eV (17%)"}, "vibrations": "calculated and estimated", "log10_rate_per_molecule_per_second": {"r²SCAN+rVV10": [-5.6, -1.4, 1.1], "rev-vdW-DF2": [-3.7, -0.4, 1.9], "optB88-vdW": [-6.0, -1.5, 1.2], "HSE06-D3(BJ)": [-7.2, -2.5, 0.2], "ωB97M-V": [-5.7, -1.7, 0.8], "spread": [3.5, 2.1, 1.7]}, "notes_on_the_results": {"doubts": ["Its top has no imaginary vibration among the atoms that were moved, so it's very flat, or needs more of the face to move.", "A path with a saddle 0.28 eV lower was passed over, for its poorer product or its other stages.", "The step C₃H₉OSi* + H* → C₃H₁₀OSi uses up a cell's 2 remaining acidic H, so by itself it can take at most 2 of its 4 molecules, and only thins the layer.", "The layer is crowded, in that its weakest molecule gains 0.4 eV less than a lone one in r²SCAN+rVV10. Any one molecule's loss can relieve that, so a fast loss may only thin the layer."]}}, "loss_by_H₂O": {"equation": "C₃H₉Si* + H₂O → C₃H₁₀OSi + H*", "doubts": ["Some of these results are doubtful; see the notes after them."], "top_eV": {"rev-vdW-DF2": 1.15, "ωB97M-V": 1.22}, "reaction_energy_with_the_by_product_in_the_gas_eV": {"rev-vdW-DF2": 0.29, "optB88-vdW": 0.51, "HSE06-D3(BJ)": 0.46, "ωB97M-V": 0.45}, "vibrations": "calculated", "log10_rate_per_molecule_per_second": {"rev-vdW-DF2": [-12.5, -9.8], "HSE06-D3(BJ)": [-14.0, -11.0, -9.0], "ωB97M-V": [-13.4, -10.5, -8.6]}, "notes_on_the_results": {"doubts": ["The layer is crowded, in that its weakest molecule gains 0.4 eV less than a lone one in r²SCAN+rVV10. Any one molecule's loss can relieve that, so a fast loss may only thin the layer."]}}}}, "precursor_on_a_full_layer": {"NiSi(010)": {"cell": "1.13 nm², with 101 atoms in the slab and its layer, 2×2 k-points and a cutoff of 510 eV", "whole_molecule": {"held_by": "bonding of its Hf to the face's Si and bonding of its Cl to the face's Ni", "shortest_distances_Å": {"its Cl to the face's Ni": 2.33, "its Hf to the face's Si": 2.84}, "height_of_its_Hf_above_the_undisturbed_layer's_highest_heavy_atom_Å": -2.1, "bader_charge_of_the_bound_molecule_e": -0.33, "binding_energy_eV": {"r²SCAN+rVV10": -1.75, "rev-vdW-DF2": -1.39, "optB88-vdW": -1.49, "spread": "0.36 eV (21%)"}, "vibrations": "estimated", "desorption": {"log10_prefactor_per_second_at_250_C": 18.0, "log10_rate_constant_per_second": {"r²SCAN+rVV10": [-2.1, 1.7, 4.3], "rev-vdW-DF2": [2.2, 5.2, 7.2], "optB88-vdW": [1.1, 4.3, 6.5], "spread": [4.3, 3.5, 2.9]}}}, "fastest_reaction_by_r²SCAN+rVV10_at_250_C": {"equation": "HfCl₄ → HfCl₃* + Cl*", "doubts": ["Some of these results are doubtful; see the notes after them."], "sort": "scission of its Hf–Cl bond", "lengths_at_its_top_Å": {"Hf–Cl, parting": 2.79}, "reaction_energy_eV": {"r²SCAN+rVV10": -1.59, "rev-vdW-DF2": -1.29, "optB88-vdW": -1.46, "spread": "0.30 eV (19%)"}, "vibrations": "from the clean face and estimated", "log10_prefactor_per_second_at_250_C": 13.1, "notes_on_the_results": {"doubts": ["By r²SCAN+rVV10 at 250 °C its product mostly falls back, so its rate rests on the assumed further step, and would be higher if that is quicker.", "Other bonds changed too, or an inhibitor was pushed up, and the energies include that."]}}, "other_reactions": [{"equation": "[C₅H₁₄NSi]* + HfCl₄ → Cl* + [C₅H₁₄NSi]HfCl₃*, where the inhibitor's group is in square brackets", "r²SCAN+rVV10": {"reaction_energy_eV": 0.31}, "notes_on_the_results": {"doubts": ["At 250 °C its product mostly falls back."]}}]}, "SiO₂": {"note": "These take the layer as given, though r²SCAN+rVV10 doesn't show it to stay at 350 °C.", "cell": "1.45 nm², with 149 atoms in the slab and its layer, 1×1 k-points and a cutoff of 540 eV", "whole_molecule": {"held_by": "no bond or hydrogen bond, going by distances", "shortest_distances_Å": {"its Hf to an inhibitor's C": 2.93}, "height_of_its_Hf_above_the_undisturbed_layer's_highest_heavy_atom_Å": 0.3, "bader_charge_of_the_bound_molecule_e": -0.02, "binding_energy_eV": {"r²SCAN+rVV10": -0.53, "rev-vdW-DF2": -0.39, "optB88-vdW": -0.66, "HSE06-D3(BJ)": -0.67, "ωB97M-V": -0.62, "spread": "0.28 eV (53%)"}, "vibrations": "estimated", "desorption": {"log10_prefactor_per_second_at_250_C": 16.5, "log10_rate_constant_per_second": {"r²SCAN+rVV10": [11.5, 12.5, 13.1], "rev-vdW-DF2": ["at once", "at once", "at once"], "optB88-vdW": [10.0, 11.3, 12.1], "HSE06-D3(BJ)": [9.8, 11.1], "ωB97M-V": [10.4, 11.6, 12.4]}}}, "fastest_reaction_by_r²SCAN+rVV10_at_250_C": {"equation": "O–H* + HfCl₄ → O–HfCl₃* + HCl", "doubts": ["Some of these results are doubtful; see the notes after them."], "sort": "exchange of its Cl with the face's O–H", "lengths_at_its_top_Å": {"O–H, parting": 1.55, "H–Cl, forming": 1.36, "Hf–O, forming": 2.05}, "vibrations": "calculated and from the clean face and estimated", "log10_prefactor_per_second_at_250_C": 11.6, "notes_on_the_results": {"doubts": ["Its product is a lower form that another search met, perhaps at another place, and no path to that form was searched."]}}, "other_reactions": [{"equation": "O–[C₃H₉Si]* + HfCl₄ → O–HfCl₃* + [C₃H₉Si]Cl, where the inhibitor's group is in square brackets", "doubts": ["Some of these results are doubtful; see the notes after them."], "notes_on_the_results": {"doubts": ["Its saddle wasn't followed down to the reactants and the products.", "Its product is a lower form that another search met, perhaps at another place, and no path to that form was searched."]}}]}}, "precursor_on_a_layer_with_one_molecule_missing": {"NiSi(010)": "The cell holds one molecule, so this is the clean surface.", "SiO₂": {"note": "These take the layer as given, though r²SCAN+rVV10 doesn't show it to stay at 350 °C.", "cell": "1.45 nm², with 137 atoms in the slab and its layer, 1×1 k-points and a cutoff of 540 eV", "whole_molecule": {"held_by": "bonding of its Hf to the face's O", "shortest_distances_Å": {"its Hf to the face's O": 2.35}, "height_of_its_Hf_above_the_undisturbed_layer's_highest_heavy_atom_Å": -0.4, "bader_charge_of_the_bound_molecule_e": -0.06, "binding_energy_eV": {"r²SCAN+rVV10": -0.91, "rev-vdW-DF2": -0.67, "optB88-vdW": -0.95, "HSE06-D3(BJ)": -0.96, "ωB97M-V": -1.04, "spread": "0.37 eV (41%)"}, "vibrations": "estimated", "desorption": {"log10_prefactor_per_second_at_250_C": 17.4, "log10_rate_constant_per_second": {"r²SCAN+rVV10": [6.4, 8.5, 9.9], "rev-vdW-DF2": [10.8, 11.9], "optB88-vdW": [5.9, 8.1, 9.6], "HSE06-D3(BJ)": [5.8, 8.0], "ωB97M-V": [4.8, 7.2, 8.8]}}}, "fastest_reaction_by_r²SCAN+rVV10_at_250_C": {"equation": "O–H* + HfCl₄ → O–HfCl₃* + HCl", "sort": "exchange of its Cl with the face's O–H", "lengths_at_its_top_Å": {"O–H, parting": 1.37, "H–Cl, forming": 1.45, "Hf–O, forming": 2.12}, "barrier_eV": {"r²SCAN+rVV10": 0.69, "rev-vdW-DF2": 0.6, "optB88-vdW": 0.62, "HSE06-D3(BJ)": 0.71, "ωB97M-V": 0.82, "spread": "0.22 eV (32%)"}, "top_eV": {"r²SCAN+rVV10": -0.22, "rev-vdW-DF2": -0.07, "optB88-vdW": -0.33, "HSE06-D3(BJ)": -0.25, "ωB97M-V": -0.23, "spread": "0.26 eV (118%)"}, "desorption_barrier_of_the_by_product_eV": {"r²SCAN+rVV10": 0.49, "rev-vdW-DF2": 0.39, "optB88-vdW": 0.46, "HSE06-D3(BJ)": 0.42, "ωB97M-V": 0.45, "spread": "0.10 eV (20%)"}, "vibrations": "calculated and from the clean face and estimated", "log10_prefactor_per_second_at_250_C": 13.1}, "log10_rate_of_the_fastest_reaction_per_site_per_second": {"r²SCAN+rVV10": [2.7, 2.1, 1.7], "rev-vdW-DF2": [1.0, 0.7, 0.6], "optB88-vdW": [3.8, 3.1, 2.6], "HSE06-D3(BJ)": [3.1, 2.5, 2.0], "ωB97M-V": [2.8, 2.2, 1.8], "spread": [2.8, 2.4, 2.0]}, "other_reactions": [{"equation": "O–[C₃H₉Si]* + HfCl₄ → O–HfCl₃* + [C₃H₉Si]Cl, where the inhibitor's group is in square brackets", "r²SCAN+rVV10": {"top_eV": 0.65}}]}}, "comparison": {"about": "These are calculated steps on ideal slabs, and no forecast of whether or where a film grows, even where the methods agree. A rule that we built on such steps called 22 of 50 published cases of selective deposition rightly (44%), where always saying “no selectivity” gets 25. What follows comes from the same states as the rates above. The precursor's uptake is how often an empty site gains it for at least a second. Where the bound molecule stays that long, every collision is assumed to count, less any that a calculated saddle before that state turns back. Otherwise it's the collisions times the chance of its likeliest reaction that leaves its central atom there. It has a range where a product can fall back or carry that atom off, or where the whole molecule, if it ignored its neighbours, would fill most sites but leaves within a second, as the further step that uses that state up takes a second or no time. Where r²SCAN+rVV10 has a by-product leave within that second, its calculated exit is the further step, and gives no range. By our own criterion the inhibitor stays where a lone molecule takes the layer's form within 100 s at 100 Pa, and then can't return to the gas within a second. A form that loses an H to a metal, or an acidic one to a bare metallic nitride's N or a metal's adsorbed O (whose hop to the metal is assumed), stays instead unless it's over 0.2 eV uphill in free energy, with that H adsorbed or gone as H₂ at 0.1 Pa, and always where we lack the H's energy. The layer is then taken to be complete, unless heat removes one of its molecules, or takes one over the top of a scission on a metal (other than a β hydrogen's), within a second, which may only thin it, and the precursor then has no rate. Nor has it where a form that wouldn't last crosses such a top, or loses one of two fragments other than H, sooner than it returns to the gas. Otherwise, where no form stays the surface is taken to be clean, though a few molecules may still break there, and where only another form does, whose layer wasn't calculated, the precursor has no rate. A layer is full by our own cut-off on what a further molecule gains, and a missing molecule's site is as it was before the inhibitor came. Further bonds, cross-links and reactions of a molecule's leftover ligands are left out, and only a few sorts of loss were searched. A form that has given off a by-product is assumed not to return, though on a hydroxylated oxide it might, by taking a neighbouring OH's proton.", "the_inhibitor's_fate": {"NiSi(010)": {"note": "These leave out a possible way of decomposing, which wasn't searched.", "r²SCAN+rVV10": ["stays", "stays", "stays"], "rev-vdW-DF2": ["stays", "stays", "stays"], "optB88-vdW": ["stays", "stays", "stays"]}, "SiO₂": {"r²SCAN+rVV10": ["stays", "stays", "is thinned by heat"], "rev-vdW-DF2": ["stays", "stays", "is thinned by heat"], "optB88-vdW": ["stays", "stays", "is thinned by heat"], "HSE06-D3(BJ)": ["stays", "stays", "is thinned by heat"], "ωB97M-V": ["stays", "stays", "is thinned by heat"]}}, "log10_of_the_precursor's_uptake_on_NiSi(010)_over_that_on_SiO₂": {"without the inhibitor": {"r²SCAN+rVV10": [0.0, 0.0, "-3.8 to 0.0"], "rev-vdW-DF2": [0.1, "-5.1 to 0.4", "-6.3 to 1.0"], "optB88-vdW": ["-3.2 to 0.0", "-5.9 to 0.0", "-7.6 to 0.1"], "spread": [3.3, 5.9, 3.8]}}, "at_250_C": {"the inhibitor": "By r²SCAN+rVV10, on NiSi(010) the inhibitor stays, and on SiO₂ it stays. On NiSi(010) the layer that we call full hides only 38% of the face, not counting any groups of the face's own. On NiSi(010) the layer may decompose far sooner than calculated, by a scission that wasn't searched. On NiSi(010) no rate is given for the layer's loss by H₂O. On SiO₂ the inhibitor's own barrier is rough, as its top is no saddle. On SiO₂ heat removes a better-held molecule of the layer in very roughly 10^1 s (C₃H₉OSi* + H* → C₃H₁₀OSi, +2.2 eV), but that uses up the acidic H, and so only thins it. What that leaves can differ from the calculated gap. On SiO₂ one more molecule would still lower the free energy, by about 0.5 eV. On SiO₂ our full layer is denser than most measured trimethylsilyl layers on silica, so a real one may block far less.", "without the inhibitor": "By r²SCAN+rVV10, on NiSi(010) the precursor binds by 2.2 eV and stays, and is assumed to be taken up at every collision, which is an upper limit, as any barrier on its way in is left out. On NiSi(010) the face has to rearrange to reach its bound state. On SiO₂ the precursor is taken up by reacting (O–H* + HfCl₄ → O–HfCl₃* + HCl), at about 10^4 s⁻¹. Its calculated uptake is within tenfold on the two by r²SCAN+rVV10, but left undecided between the two by rev-vdW-DF2 and optB88-vdW. It's over 1 s⁻¹ on both by r²SCAN+rVV10."}}, "run_times": {"about": "Measured hours of all the calculations that this pair draws on, most of which other records share. A card is a GPU.", "programs": ["dft", "dft", "PET-MAD-S 1.6.0", "simple-dftd3 1.7"], "r²SCAN+rVV10": {"core_hours": 826.27}, "rev-vdW-DF2": {"core_hours": 74.62}, "optB88-vdW": {"core_hours": 60.33}, "HSE06-D3(BJ)": {"core_hours": 7.78, "card_hours": 0.2}, "ωB97M-V": {"core_hours": 23.59, "card_hours": 0.39}, "searches, and other runs": {"core_hours": 322.39, "card_hours": 0.17}}}